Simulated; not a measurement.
{"formula": "MgCd2Te3", "space_group": "Cc", "property": "surface energy and band edges", "of": {"face": "(3 3 -1)", "terminations": ["MgCd2Te3, with MgCd2Te3 at 2.29 Å beneath it as cut", "MgCd2Te3, with MgCd2Te3 at 2.29 Å beneath it as cut"]}, "method": {"name": "r²SCAN+rVV10 on a slab, with HSE06 for the band edges that are marked so", "program": "dft", "known_error": "In our tests on ten faces, ionisation energies were on average 0.4 eV off in HSE06 and 0.8 in r²SCAN, and up to 1.1 and 1.7 too low (MgO), and seven faces' affinities 0.3 and 0.4 eV off on average, and up to 0.9 and 1.2; the surface energy is untested."}, "notes": ["The cut breaks 4.5 Cd–Te (2.82 to 2.83 Å) and 2.2 Mg–Te (2.78 Å) bonds per nm², for the two new faces together.", "The slab's two sides end in the same planes, but their atoms may lie differently, so its energy and stress are their means, and any pair of numbers has one for each.", "The slab is bare and stoichiometric. A learned potential (PET-OMat) chose its cut and starting positions, from which r²SCAN+rVV10 relaxed it, with its middle held. A reconstruction may have been missed.", "The remaining notes are on the crystal's structure and ground state.", "The gap in r²SCAN+rVV10 is typically 20 to 30% too narrow, by our tests.", "With spin–orbit coupling a gap in r²SCAN+rVV10 is usually too narrow, so it needn't be nearer the real one than the gap without."], "caution": "Some of these results are doubtful; see the notes after them.", "values": {"mean_surface_energy_J_per_m2": 0.4, "ionisation_energy_eV": [5.76, 5.75], "electron_affinity_eV": [3.97, 3.96], "ionisation_energy_hse06_eV": [5.98, 5.97], "electron_affinity_hse06_eV": [3.83, 3.82], "mean_tensile_surface_stress_averaged_over_directions_N_per_m": 0.2, "outer_atoms_move_out_from_slab_middle_A": [{"Te": 0.22, "Cd": -0.6, "Mg": -0.54}, {"Te": 0.22, "Cd": -0.6, "Mg": -0.54}]}, "structure": {"cell": {"a": 7.946, "b": 13.766, "c": 7.953, "beta": 109.47}, "sites": [["Mg", "4a", 0, 0.0829, 0], ["Cd", "4a", 0.0007, 0.2493, 0.5018], ["Cd", "4a", 0.0013, 0.4166, 0.0012], ["Te", "4a", 0.3715, 0.0836, 0.1244], ["Te", "4a", 0.3776, 0.2522, 0.6251], ["Te", "4a", 0.3784, 0.4189, 0.1291]], "relaxed_in": "r²SCAN+rVV10", "starting_structure": "a calculated one from the Alexandria database", "slab": {"atoms": 96, "thickness_A": 18.4, "surface_cell": {"a": 7.95, "b": 22.49, "gamma": 90.0}}}, "ground_state": {"method": "r²SCAN+rVV10", "program": "dft", "energy_above_hull_meV_per_atom": 2, "magnetic_order": "none"}, "notes_on_the_results": {"notes": ["Those differ slightly, which adds to the error of any difference between the runs, and can by itself fail a check.", "The values leave out spin–orbit coupling, which takes the crystal's gap from 1.79 to 1.53 eV, and can move both band edges."]}, "run_times": {"this_property": ["The learned potential PET-OMat, first guess at the structure, which DFT may not use (12 atoms): 12 s on 4 vCPUs (Intel Xeon).", "The learned potential PET-OMat, screening and relaxations of candidate slabs, 3 runs (at most 128 atoms): from 73 s (1 face) to 6.9 min (15 faces) on 16 vCPUs (AMD EPYC), summing to 9.4 min.", "r²SCAN+rVV10 single point, 9 runs: from 16 s (12 atoms, 33 k-points) to 3.8 min (60 atoms, 3 k-points, cell with vacuum) on 4 vCPUs, summing to 13 min.", "r²SCAN+rVV10 single point, 3 runs (cell with vacuum): from 27 s (36 atoms, 9 k-points) to 85 s (96 atoms, 3 k-points) on 16 vCPUs (AMD EPYC), summing to 3.0 min.", "r²SCAN+rVV10 single point, 2 runs (96 atoms, cell with vacuum): 5 s (3 k-points) and 6 s (4 k-points) on one H100 GPU.", "r²SCAN+rVV10 relaxation in a fixed cell, 3 runs (cell with vacuum, 4 steps): from 23 s (24 atoms, 9 k-points) to 2.4 min (60 atoms, 3 k-points) on 16 vCPUs, summing to 3.4 min.", "r²SCAN+rVV10 relaxation in a fixed cell, 4 runs (cell with vacuum): from 5 s (36 atoms, 9 k-points, 5 steps) to 8 s (96 atoms, 4 k-points, 5 steps) on one H100 GPU, summing to 27 s.", "r²SCAN+rVV10 single point with band energies, 4 runs (cell with vacuum): from 54 s (36 atoms, 9 k-points, bands at 20 k-points) to 7.6 min (96 atoms, 3 k-points, bands at 11 k-points) on 16 vCPUs, summing to 14 min.", "HSE06 single point (12 atoms, 3×3×3 k-mesh): 19 s on 16 vCPUs (AMD EPYC).", "r²SCAN+rVV10 single point with band energies (12 atoms, 3×3×3 k-mesh, bands at 1 k-point): 12 s on 4 vCPUs (Intel Xeon 6975P-C).", "HSE06 single point (24 atoms, 4 k-points, cell with vacuum): 10 min on 16 vCPUs (AMD EPYC).", "r²SCAN+rVV10 relaxation in a fixed cell (36 atoms, 9 k-points, cell with vacuum, 5 steps): 26 s on 16 vCPUs (AMD EPYC).", "r²SCAN+rVV10 single point, 3 runs (cell with vacuum): from 12 s (60 atoms, 1 k-point) to 29 s (60 atoms, 2 k-points) on 16 vCPUs (AMD EPYC), summing to 57 s.", "r²SCAN+rVV10 single point (24 atoms, 4 k-points, cell with vacuum): 22 s on 4 vCPUs (AMD EPYC).", "HSE06 single point, 3 runs (cell with vacuum): from 40 s (24 atoms, 4 k-points) to 5.8 min (60 atoms, 2 k-points) on 16 vCPUs, summing to 7.5 min.", "Together these used 14 vCPU-hours and 38 s of an H100.", "These runs were for 4 cuts of its faces together."]}}